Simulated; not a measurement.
{"formula": "TiSi", "space_group": "Cmcm", "property": "Bader charges", "method": {"name": "r²SCAN, with Bader's analysis of the density", "program": "our DFT code", "known_error": "In our tests on over 100 crystals, our DFT code's and VASP's mean charges of an element differed by 0.01 e in the median, and by about 0.3 e at most, in perchlorates, where our DFT code's match a calculation with all the electrons."}, "notes": ["A Bader charge is not an oxidation state: in a salt it's usually smaller, and in an alloy it also counts how the atoms share the space.", "Our own script averages the atoms' charges, and gives any maximum of the density on a bond between two like atoms of a non-metal or metalloid to those atoms.", "Electrons between the atoms, as in an electride, count as an atom's unless the density has a maximum there."], "values": {"mean_charges_e": {"Ti": 1.25, "Si": -1.25}, "mean_basin_volumes_Å3": {"Ti": 10.7, "Si": 18.8}}, "structure": {"cell": {"a": 3.509, "b": 9.358, "c": 3.593}, "sites": [["Ti", "4c", 0, 0.144, 0.25], ["Si", "4c", 0, 0.4171, 0.25]], "relaxed_in": "r²SCAN", "starting_structure": "a calculated one from the Alexandria database"}, "ground_state": {"method": "r²SCAN", "program": "our DFT code", "energy_above_hull_meV_per_atom": 0, "magnetic_order": "none"}, "run_times": {"this_property": ["Our DFT code, r²SCAN single point with Bader charges (4 atoms, 3,528 k-points): 16 s on 4 vCPUs (AMD EPYC)."]}}